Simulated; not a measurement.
{"formula": "AgCdGaTe3", "space_group": "Cm", "property": "Seebeck coefficient against doping and temperature", "of": {"carriers": "electrons"}, "method": {"name": "Boltzmann equation at a constant relaxation time, on HSE06's bands with spin–orbit coupling, as our own script fitted them to its levels and r²SCAN's", "program": "The DFT code and BoltzTraP2 26.3.1", "known_error": "In our tests on 16 doped crystals with gaps under 1 eV in r²SCAN, it missed 66 measured coefficients by 20 μV/K in the median, and nine in ten by under 70."}, "notes": ["BoltzTraP2 interpolated the bands from 488 k-points that symmetry leaves distinct, and misses further points near the edges by about 1 meV.", "The undoped values hang on the gap, and the coefficient above all on the assumption that electrons and holes have the same relaxation time. At 300 and 600 K they hold only for a perfect crystal, since a real one's defects can outnumber so few carriers. At 300 K the coefficient can be tens of μV/K off, since the sums count no state over 18 kT from the Fermi level.", "Each mass is that of one parabolic band with as many electrons and the same conductivity or Seebeck coefficient. Those are of the electrons alone, and count the undoped crystal's own among them.", "The values without an axis are for grains of all orientations side by side. In so low a symmetry the axes are the conductivity's principal ones, which are found anew at each doping and temperature.", "While one sign of carrier conducts, the coefficient depends on how the relaxation time changes with energy, and not on its length. The second set of values has scattering in proportion to the density of states, which in doped crystals missed measurements by more, nearly always falling short, and sometimes had the wrong sign.", "Doping only moves the Fermi level in the static crystal's bands, which is crude at 10²¹ per cm³. Phonon drag and polarons are left out, and whether the crystal can be so doped or so heated isn't calculated.", "The remaining notes are on the crystal's structure and ground state.", "The ground state's two gaps alone don't show whether spin–orbit coupling has inverted the bands.", "r²SCAN+rVV10 puts Cu's and Ag's filled d levels too high, so such a compound's gap is typically 0.6 to 1.1 eV too narrow, and can close.", "With spin–orbit coupling a gap in r²SCAN+rVV10 is usually too narrow, unless the bands are inverted, so it needn't be nearer the real one than the gap without."], "caution": "Some of these results are doubtful; see the notes after them.", "structure": {"cell": {"a": 14.825, "b": 4.427, "c": 6.43, "beta": 115.76}, "sites": [["Ag", "2a", 0, 0, 0], ["Cd", "2a", 0.3273, 0, 0.3238], ["Ga", "2a", 0.6592, 0, 0.6402], ["Te", "2a", 0.1593, 0, 0.8831], ["Te", "2a", 0.5006, 0, 0.2534], ["Te", "2a", 0.8247, 0, 0.59]], "relaxed_in": "r²SCAN+rVV10", "starting_structure": "a calculated one, made by putting other elements into a structure from the Materials Project or the Crystallography Open Database and relaxing it with the learned potential PET-OMat"}, "values": {"net_doping_per_cm3": [1e+18, 1e+19, 1e+20, 1e+21], "seebeck_coefficient_microvolt_per_K": {"300 K": [-199, -70, -61, null], "600 K": [-312, -162, -114, null], "900 K": [-366, -256, -160, null]}, "seebeck_coefficient_with_scattering_by_density_of_states_microvolt_per_K": {"300 K": [-146, -21, 7, null], "600 K": [-227, -59, 26, null], "900 K": [-282, -114, 7, null]}, "seebeck_coefficient_by_axis_microvolt_per_K": {"best conducting": {"300 K": [-201, -74, -72, null], "600 K": [-324, -180, -137, null], "900 K": [-369, -289, -189, null]}, "second": {"300 K": [-198, -68, -49, null], "600 K": [-305, -150, -89, null], "900 K": [-354, -228, -120, null]}, "third": {"300 K": [-197, -65, -46, null], "600 K": [-299, -142, -80, null], "900 K": [-372, -217, -109, null]}}, "conductivity_over_relaxation_time_1e18_per_ohm_m_s": {"300 K": [0.26, 2.1, 12, null], "600 K": [0.22, 1.8, 11, null], "900 K": [0.19, 1.4, 10, null]}, "conductivity_over_relaxation_time_by_axis_1e18_per_ohm_m_s": {"best conducting": {"300 K": [0.33, 2.7, 19, null], "600 K": [0.29, 2.5, 19, null], "900 K": [0.29, 2.2, 18, null]}, "second": {"300 K": [0.24, 1.9, 8.9, null], "600 K": [0.19, 1.6, 8.0, null], "900 K": [0.16, 1.2, 6.8, null]}, "third": {"300 K": [0.22, 1.6, 6.9, null], "600 K": [0.17, 1.4, 6.2, null], "900 K": [0.13, 0.98, 5.2, null]}}, "undoped_seebeck_coefficient_microvolt_per_K": {"300 K": -499, "600 K": -281, "900 K": -199}, "undoped_seebeck_coefficient_with_scattering_by_density_of_states_microvolt_per_K": {"300 K": -974, "600 K": -514, "900 K": -343}, "undoped_seebeck_coefficient_by_axis_microvolt_per_K": {"best conducting": {"300 K": -181, "600 K": -119, "900 K": -110}, "second": {"300 K": -713, "600 K": -370, "900 K": -238}, "third": {"300 K": -975, "600 K": -558, "900 K": -408}}, "undoped_conductivity_over_relaxation_time_1e18_per_ohm_m_s": {"300 K": 5.1e-06, "600 K": 0.0063, "900 K": 0.09}, "undoped_conductivity_over_relaxation_time_by_axis_1e18_per_ohm_m_s": {"best conducting": {"300 K": 7.9e-06, "600 K": 0.0098, "900 K": 0.15}, "second": {"300 K": 4.2e-06, "600 K": 0.0052, "900 K": 0.07}, "third": {"300 K": 3.4e-06, "600 K": 0.004, "900 K": 0.05}}, "undoped_carriers_of_each_sign_per_cm3": {"300 K": 14000000000000.0, "600 K": 2.2e+16, "900 K": 4.1e+17}, "fermi_level_above_the_conduction_band_bottom_eV": {"300 K": [0.02, 0.15, 0.35, null], "600 K": [-0.04, 0.11, 0.32, null], "900 K": [-0.14, 0.04, 0.28, null]}, "conductivity_mass_in_electron_masses": {"300 K": [0.11, 0.13, 0.24, null], "600 K": [0.13, 0.16, 0.26, null], "900 K": [0.18, 0.2, 0.28, null]}, "seebeck_mass_in_electron_masses": {"300 K": [0.095, 0.11, 0.45, null], "600 K": [0.12, 0.16, 0.46, null], "900 K": [0.2, 0.24, 0.48, null]}, "highest_power_factor_over_relaxation_time_1e10_W_per_m_K2_s": {"300 K": 5.8, "600 K": 19, "900 K": 32}, "doping_at_that_power_factor_per_cm3": {"300 K": 4e+20, "600 K": 4e+20, "900 K": 3e+20}, "seebeck_coefficient_at_that_power_factor_microvolt_per_K": {"300 K": -43, "600 K": -80, "900 K": -113}, "with_a_coefficient_of_at_least_100_microvolt_per_K": {"highest_power_factor_over_relaxation_time_1e10_W_per_m_K2_s": {"300 K": 1.2, "600 K": 17}, "doping_at_that_power_factor_per_cm3": {"300 K": 2e+18, "600 K": 2e+20}, "seebeck_coefficient_at_that_power_factor_microvolt_per_K": {"300 K": -140, "600 K": -101}}, "gap_of_these_bands_eV": 0.61}, "ground_state": {"method": "r²SCAN+rVV10", "program": "dft", "energy_above_hull_meV_per_atom": 22, "magnetic_order": "none"}, "notes_on_the_results": {"notes": ["The bands are r²SCAN's, corrected by a fit to HSE06's own levels at 42 k-points. Near the edges the fit misses a point that is left out of it by about 2 meV, on average.", "The bands have a gap of 0.61 eV, against a gap of 0.22 eV in r²SCAN with spin–orbit coupling. HSE06 was made self-consistent on a thin k-mesh, which can widen a narrow gap by about 0.05 eV.", "Within 0.3 eV of their bottom, the conduction bands have minima at Γ (one valley) and at a point near k = (0.67, 0, 0.32) (2 valleys, 0.26 eV higher). Here k is in the reciprocal axes of the conventional cell. Valleys with a barrier of under 15 meV between them count as one.", "The undoped crystal's own electrons and holes change the coefficient by 10 μV/K or more up to 10¹⁸ per cm³ at 900 K, and the second set's often at heavier doping and lower temperature too. Those values hang on the gap, and on giving electrons and holes the same relaxation time.", "A null Seebeck coefficient at one doping is where the Fermi level would lie over 0.5 eV beyond the gap, which wasn't calculated.", "The highest power factor is sought among the dopings of 10¹⁷ to 10²¹ per cm³ that give the coefficient the carriers' own sign, and leave the Fermi level within 0.5 eV of the gap. At 300 K it is still rising at one of those limits. At 300 and 600 K its coefficient is under 100 μV/K in size, so the carriers' own conduction of heat would leave a poor thermoelectric."]}, "run_times": {"this_property": ["r²SCAN single point, 2 runs (6 atoms): 13 s (48 k-points) and 14 s (192 k-points) on 4 vCPUs.", "r²SCAN single point with band energies, 2 runs (6 atoms, 135 k-points): 15 s (bands at 16 k-points) and 41 s (bands at 164 k-points) on 4 vCPUs (Intel Xeon 6975P-C).", "r²SCAN+SOC single point with band energies, 7 runs (6 atoms, 120 k-points): from 17 s (bands at 4 k-points) to 1.9 min (bands at 122 k-points) on 16 vCPUs, summing to 4.8 min.", "Gaussian-process model of a hybrid's correction to the bands, 3 runs: 2 s each on 4 vCPUs (AMD EPYC), summing to 6 s.", "HSE06+SOC single point with band energies, 2 runs (6 atoms, 30 k-points, light settings): 2.2 min (bands at 12 k-points) and 4.9 min (bands at 18 k-points) on 16 vCPUs (Intel Xeon).", "BoltzTraP2, band interpolation and Boltzmann transport (6 atoms, 8 bands, 488 irreducible k-points): 20 s on 4 vCPUs (AMD EPYC).", "BoltzTraP2, band interpolation and search for valleys (6 atoms, 8 bands, 488 irreducible k-points): 18 s on 4 vCPUs (AMD EPYC).", "Together these used 3.3 vCPU-hours."]}}